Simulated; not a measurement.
{"formula": "NpGeBr6", "space_group": "C2/m", "property": "effective masses", "method": {"name": "r²SCAN+rVV10 without spin–orbit coupling or phonons, as the bare bands' conductivity masses, averaged over each edge's carriers at 300 K", "program": "The DFT code and BoltzTraP2 26.3.1", "known_error": "We have no test on magnets or on bands as narrow as its electrons', whose masses depend strongly on the functional, and whose real carriers often hop as small polarons."}, "notes": ["A carrier's mass is the harmonic mean over directions.", "The distance to the next band is the least at one k-point, among the states within 0.1 eV of the edge.", "The moments are held in their order, which a real crystal may have lost at 300 K. Another order, even of nearly the same energy, can halve or double a heavy mass.", "Values are capped at 50 mₑ. A heavier mass is only rough, and the interpolation's noise can make it far too light.", "In reality an actinide's 5f bands are much changed by spin–orbit coupling and by correlation, which are left out, so the figures for any edge that is made of them are only a rough guide.", "The remaining notes are on the crystal's structure and ground state.", "A partly filled 5f shell has several states in r²SCAN, and a calculation can end in one that is up to 0.1 eV per atom above the lowest, with another gap and another ranking of the magnetic orders.", "The ground state's moments on neptunium are the spins alone, without the orbital moments that spin–orbit coupling brings. The real moments on neptunium, and their order, may be quite different, or they may vanish.", "r²SCAN puts the filled 5f levels of neptunium too high and the empty ones too low, so the real gap may be much wider than r²SCAN's, as it was by 1.5 to 2 eV in our tests of three dioxides.", "r²SCAN+rVV10 can choose the wrong magnetic order, or give one to a crystal that really has none."], "caution": "Some of these results are doubtful; see the notes after them.", "structure": {"cell": {"a": 6.865, "b": 11.579, "c": 6.859, "beta": 107.25}, "sites": [["Np", "2a", 0, 0, 0], ["Ge", "2d", 0, 0.5, 0.5], ["Br", "4i", 0.2509, 0, 0.7538], ["Br", "8j", 0.2478, 0.163, 0.2511]], "relaxed_in": "r²SCAN+rVV10", "starting_structure": "a calculated one from the Alexandria database"}, "values": {"electron_mass_mₑ": 7.3, "electron_masses_by_direction_mₑ": {"at 11° from a": 2.7, "at 11° from the normal to the ab plane": 25, "along b": "over 50"}, "electron_mass_within_layers_mₑ": 4.9, "electron_density_of_states_mass_mₑ": 9.3, "effective_density_of_conduction_states_at_300_K_per_cm3": 7.1e+20, "distance_to_the_next_conduction_band_of_its_spin_eV": 0.05, "hole_mass_mₑ": 1.1, "hole_masses_by_direction_mₑ": {"at 8° from [101]": 0.51, "at 8° from [10−1]": 1.8, "along b": 4.3}, "hole_mass_within_layers_mₑ": 0.79, "hole_density_of_states_mass_mₑ": 1.8, "effective_density_of_valence_states_at_300_K_per_cm3": 6.2e+19, "distance_to_the_next_valence_band_of_its_spin_eV": 0.35}, "ground_state": {"method": "r²SCAN+rVV10", "program": "dft", "energy_above_hull_meV_per_atom": 83, "magnetic_order": "antiferromagnetic"}, "notes_on_the_results": {"notes": ["Electrons: 2.71 mₑ at 11° from a, 25.3 at 11° from the normal to the ab plane and over 510 along b, with a harmonic mean of 7.32. Within the layers the mass runs from 2.71 mₑ at 11° from a to 25.3 at 11° from the normal to the ab plane, with a harmonic mean of 4.90. Their density-of-states mass, with all bands and valleys, is 9.26 mₑ. At the edge's own wavevector, the next band of its spin lies 0.14 eV higher. Among the states within 0.1 eV of the edge, that vertical distance falls to about 0.05 eV.", "The gap of these bands, 1.14 eV, is well under HSE06's, 1.96, so their edges may be other states than the real ones, or have other shapes.", "The magnetic cell is twice as large as the crystal's primitive cell. That folds the bands, so the next band can be the same one, brought from another wavevector."]}, "run_times": {"this_property": ["r²SCAN+rVV10 single point with band energies, 6 runs (16 atoms, 96 k-points, spin-polarised): from 2.1 min (bands at 34 k-points) to 6.7 min (bands at 320 k-points) on 16 vCPUs, summing to 26 min.", "BoltzTraP2, band interpolation and Boltzmann transport (16 atoms, 12 bands, 498 irreducible k-points): 5 s on 4 vCPUs (AMD EPYC).", "Together these used 6.8 vCPU-hours."]}}